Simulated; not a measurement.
{"formula": "Ag2HgSiTeSe3", "space_group": "Cm", "property": "a calculation that gave no result", "of": {"calculation": "a switching path"}, "method": {"name": "a switching path, for the crystal as relaxed in r²SCAN+rVV10", "program": "The DFT code for the ground state"}, "notes": ["The remaining notes are on the crystal's structure and ground state.", "r²SCAN+rVV10 puts Cu's and Ag's filled d levels too high, so such a compound's gap is typically 0.6 to 1.1 eV too narrow, and can close."], "caution": "The crystal's structure or ground state is in some doubt; see the notes after the results.", "structure": {"cell": {"a": 8.509, "b": 8.251, "c": 7.282, "beta": 124.3}, "sites": [["Ag", "4b", 0, 0.2202, 0], ["Hg", "2a", 0.4348, 0, 0.4897], ["Si", "2a", 0.9454, 0, 0.4789], ["Te", "2a", 0.3035, 0, 0.7594], ["Se", "2a", 0.828, 0, 0.6915], ["Se", "4b", 0.3619, 0.2784, 0.2511]], "relaxed_in": "r²SCAN+rVV10", "starting_structure": "a calculated one from the Open Quantum Materials Database"}, "ground_state": {"method": "r²SCAN+rVV10", "program": "dft", "energy_above_hull_meV_per_atom": 51, "magnetic_order": "none"}, "notes_on_the_results": {"notes": ["The polarisation would be the change from a reference, a non-polar structure halfway to the reversed crystal, and each one that DFT was given couldn't be relaxed, or changed too far as it relaxed. The search found only far references, which take a large shear, or a shift of over 1.2 Å for some atom or 0.56 Å as a root mean square. A real crystal may well not switch by so long a route.", "The remaining notes are on the crystal's structure and ground state.", "The crystal's relaxation moved far from the starting structure."]}, "run_times": {"this_calculation": ["The learned potential PET-OMat, screening of polarisation-switching paths (8 atoms, 2 paths): 20 s on 4 vCPUs (AMD EPYC).", "r²SCAN+rVV10 relaxation, 6 runs (8 atoms): from 25 s (252 k-points, 7 steps) to 63 s (490 k-points, 11 steps) on 16 vCPUs (AMD EPYC), summing to 4.0 min.", "Together these used 65 vCPU-minutes."]}}